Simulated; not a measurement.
{"formula": "PaFeSi", "space_group": "Cmcm", "property": "orbital make-up of the electronic states", "method": {"name": "r²SCAN, with Löwdin's projections of the states", "program": "our DFT code", "known_error": "In our tests on 61 crystals, our DFT code and VASP agreed within 0.05 eV on a centre and 1 point on a share nine times in ten, but another choice of orbitals often changes a share by 10 to 60% of itself, and typically moves a centre by 0.1 eV, or by 0.3 for an early metal's d and 0.7 for a metal's p."}, "notes": ["Our DFT code projects the states on free atoms' orbitals, made orthogonal by Löwdin's method, and our own script averages over energy, so counts and shares are approximate.", "A shell's centre is the mean energy of the middle 80% of its filled states, over all its element's atoms, and its marks are the means around their 10% and 90% points. Its count includes its share of the bonds, so a formally empty shell has one too.", "Energies are from the Fermi level, and states are counted down to −12 eV, or −17 for Pa 6d and Si 3p. A shell may have gaps between its marks, so its centre is a mean and needn't be a level. Weight in a distant band can pull a mark far out, and the centre too.", "In reality the 5f states of Pa are much changed by spin–orbit coupling and by correlation, which are left out, so their figures are only a rough guide.", "Densities of states are of both spins, and are converged to about 5%, except beside narrow peaks and in dips. Those at the Fermi level are averaged over about 0.1 eV, so beside a steep edge they take in its tail.", "The rest of the states lies in shells that aren't named, such as most elements' outer s, or in no orbital, as between the atoms. Most metals' empty p shells aren't projected on, so their neighbours' counts and shares take in part of that weight.", "The d shell of Pa is wide enough to take in part of the neighbours' states, so its weight in the filled states and at the Fermi level can be too high.", "The remaining notes are on the crystal's structure and ground state.", "Few compounds of Pa have been made, so a missing competing phase is likelier than usual.", "DFT can miss strong correlation in the 5f bands of protactinium, so the real states at the Fermi level may be quite different."], "values": {"filled_shells": {"Pa 6d": {"electrons_per_atom": 3.3, "centre_eV": -3.13, "lower_mark_eV": -7.4, "upper_mark_eV": -0.8}, "Pa 5f": {"electrons_per_atom": 1.7, "centre_eV": -1.55, "lower_mark_eV": -3.4, "upper_mark_eV": -0.3}, "Fe 3d": {"electrons_per_atom": 6.9, "centre_eV": -2.15, "lower_mark_eV": -3.7, "upper_mark_eV": -0.9}, "Si 3p": {"electrons_per_atom": 2.6, "centre_eV": -3.1, "lower_mark_eV": -4.7, "upper_mark_eV": -0.8}}, "states_at_the_fermi_level_per_eV_per_atom": 0.66, "mean_states_per_eV_per_atom_in_ranges_from_the_fermi_level": {"−1.5 to 0 eV": 0.84, "−0.3 to 0 eV": 0.6, "0 to 0.3 eV": 0.73, "0 to 1.5 eV": 1.59}, "shares_at_the_fermi_level_percent": {"Pa 5f": 39, "Fe 3d": 30, "Si 3p": 14, "Pa 6d": 12, "the rest": 5}, "states_at_the_fermi_level_per_eV_per_atom_of_its_element": {"Pa 6d": 0.24, "Pa 5f": 0.77, "Fe 3d": 0.59, "Si 3p": 0.27}}, "structure": {"cell": {"a": 4.4, "b": 6.325, "c": 7.414}, "sites": [["Pa", "4a", 0, 0, 0], ["Fe", "4c", 0, 0.2461, 0.25], ["Si", "4c", 0, 0.6195, 0.25]], "relaxed_in": "r²SCAN", "starting_structure": "a calculated one from the Alexandria database"}, "ground_state": {"method": "r²SCAN", "program": "our DFT code", "energy_above_hull_meV_per_atom": 0, "magnetic_order": "none"}, "notes_on_the_results": {"notes": ["Within 1.5 eV of the Fermi level the density of states, per eV and atom and averaged over about 0.1 eV, is highest (3.68) at the upper end of that range. Within 1.5 eV of the Fermi level it is lowest (0.52) at −0.30 eV."]}, "run_times": {"this_property": ["Our DFT code, r²SCAN single point with density of states (6 atoms, 500 k-points, 2,916-point k-mesh for the density of states): 23 s on 16 vCPUs (Intel Xeon)."]}}